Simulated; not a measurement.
{"formula": "Mg2Ni3O8", "space_group": "C2/m", "property": "refractive index and optical absorption", "method": {"name": "r²SCAN+U by independent particles, moved to HSE06's gap, without excitons, local fields, phonons or spin–orbit coupling", "program": "dft"}, "notes": ["The onsets share the error of HSE06's gap. In our tests on eight compounds of Cr, Fe, Co or Ni without moments, HSE06's gap was always wider than the measured one, by 0.5 to 2.3 eV, about as much as it lay above plain r²SCAN's.", "Coordinates of k are in the reciprocal axes of the conventional cell.", "The remaining notes are on the crystal's structure and ground state.", "In a compound of low-spin Fe, Co or Ni without moments, the gap in r²SCAN+U can be too wide as well as too narrow."], "caution": "Some of these results are doubtful; see the notes after them.", "values": {"refractive_index_at_long_wavelengths": 2.63, "electronic_permittivity": 6.92, "refractive_index_at_589_nm": 2.92, "refractive_index_at_589_nm_by_polarisation": {"perpendicular to the bc plane": 2.76, "along b": 2.98, "along c": 3.02}, "birefringence_at_long_wavelengths": 0.189, "birefringence_at_589_nm": 0.261, "abbe_number": null, "onset_of_direct_absorption_at_1_per_μm_eV": 2.78, "onset_above_band_gap_eV": 0.18, "onset_of_direct_absorption_at_10_per_μm_eV": 2.92, "direct_absorption_at_589_nm_per_μm": 0, "efficiency_of_an_ideal_solar_cell_0.5_μm_thick_by_direct_absorption_percent": 7.2}, "structure": {"cell": {"a": 9.949, "b": 5.584, "c": 4.742, "beta": 108.07}, "sites": [["Mg", "4i", 0.2804, 0, 0.8562], ["Ni", "2a", 0, 0, 0], ["Ni", "4h", 0, 0.2544, 0.5], ["O", "4i", 0.103, 0, 0.402], ["O", "4i", 0.3918, 0, 0.564], ["O", "8j", 0.1122, 0.2263, 0.8911]], "relaxed_in": "r²SCAN+U (U = 2.4 eV on Ni)", "starting_structure": "a calculated one from the Alexandria database"}, "ground_state": {"method": "r²SCAN+U", "program": "dft", "energy_above_hull_meV_per_atom": 74, "magnetic_order": "none"}, "notes_on_the_results": {"notes": ["The shift to HSE06's gap, of 1.21 eV, is probably set by d or f levels. It would then be false for the other transitions, and this spectrum far from the real one.", "Every transition is moved up by 1.21 eV, which makes the least direct gap 2.70 eV, as in HSE06. The band gap in HSE06 is 2.60 eV, and without phonons nothing is absorbed between the two.", "The transition across r²SCAN+U's least direct gap, at a point near k = (0.02, 0.46, −0.2), is weak: its Kane energy 2|p|²/m is 0.01 eV, as a mean over polarisations. The first transition at that point whose mean Kane energy is 1 eV or more lies 1.82 eV higher.", "Some polarisation reaches 1 per μm at 2.74 eV, and at 2.85 eV all of them do, a spread of 0.11 eV. The first polarisation lies perpendicular to the ab plane and the last along a, 88° apart.", "Up to 10 eV, the mean ε₂, smoothed, has peaks of 13 at 4.6 eV and 2.4 at 8.2 eV.", "The mean index rises by 0.3262 from 656 to 486 nm, for an Abbe number of 5.9, which doesn't count, since the crystal absorbs at or near those wavelengths.", "Sunlight (AM1.5G) offers 5.0 mA/cm² above the band gap of 2.60 eV, of which a film 500 nm thick on a mirror, with no reflection at its front, absorbs 3.4 by direct transitions. With only the radiative loss of a perfect absorber with that gap, a film's efficiency would be 7.2%.", "If this gap lies between the filled and the empty d levels of Ni, HSE06 may overstate it, since in pyrite it sets such levels over 1 eV farther apart than GW does (Zhang and Jiang, 2021, Front. Chem. 9, 747972). The onsets would then be too high, and the index too low.", "The remaining notes are on the crystal's structure and ground state.", "Learned potentials relaxed some other structures of this formula and put them higher, and DFT didn't calculate them, so one may still be lower."], "on_the_method": {"known_error": "In our test on pyrite, in which so large a shift was set by d levels, this method put the edge of absorption over 1 eV too high."}}, "run_times": {"this_property": ["HSE06 single point with band energies (13 atoms, 135 k-points, bands at 9 k-points): 35 s on 16 vCPUs (AMD EPYC).", "r²SCAN+U single point with independent-particle optics, 2 runs (13 atoms, 320 k-points): 32 s (1 k-point for the optics, 32 empty bands) and 8.2 min (47 empty bands) on 4 vCPUs (AMD EPYC).", "Together these used 44 vCPU-minutes."]}}